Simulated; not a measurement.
{"formula": "Ag2CuAlF6", "space_group": "C2/m", "property": "Bader charges", "method": {"name": "r²SCAN, with Bader's analysis of the density", "program": "our DFT code", "known_error": "In our tests on over 100 crystals, our DFT code's and VASP's mean charges of an element differed by 0.01 e in the median, and by about 0.3 e at most, in perchlorates, where our DFT code's match a calculation with all the electrons."}, "notes": ["A Bader charge is not an oxidation state: in a salt it's usually smaller, and in an alloy it also counts how the atoms share the space.", "Our own script averages the atoms' charges, and gives any maximum of the density on a bond between two like atoms of a non-metal or metalloid to those atoms.", "The remaining notes are on the crystal's structure and ground state.", "r²SCAN puts Cu's and Ag's filled d levels too high, so such a compound's gap is typically 1 to 2 eV too narrow, and can close."], "values": {"mean_charges_e": {"Ag": 0.72, "Cu": 0.79, "Al": 2.64, "F": -0.81}, "mean_basin_volumes_Å3": {"Ag": 18.0, "Cu": 13.7, "Al": 3.0, "F": 13.0}}, "structure": {"cell": {"a": 6.694, "b": 8.421, "c": 4.959, "beta": 110.58}, "sites": [["Ag", "4g", 0, 0.1659, 0], ["Cu", "2c", 0, 0, 0.5], ["Al", "2d", 0, 0.5, 0.5], ["F", "4i", 0.2905, 0, 0.6628], ["F", "8j", 0.143, 0.3484, 0.7457]], "relaxed_in": "r²SCAN", "starting_structure": "a calculated one from the Alexandria database"}, "ground_state": {"method": "r²SCAN", "program": "our DFT code", "energy_above_hull_meV_per_atom": 95, "magnetic_order": "none"}, "run_times": {"this_property": ["Our DFT code, r²SCAN single point with Bader charges (10 atoms, 288 k-points): 21 s on 4 vCPUs (AMD EPYC)."]}}